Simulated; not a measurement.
{"formula": "Co5Rh", "space_group": "Cmmm", "property": "optical response and colour of a metal", "method": {"name": "r²SCAN", "program": "dft", "known_error": "In our tests on 21 metals, its reflectance near 633 nm missed the measured one by 4 percentage points in the median, but by 19 to 28 in copper, TiN and AuAl₂, and in an earlier test by 38 in VN."}, "notes": ["The spectrum is that of independent particles, without local fields or spin–orbit coupling. The free electrons' damping isn't calculated, but taken as 0.1 eV. The transitions between bands are smeared by 0.1 eV, and their lifetimes, which would smooth peaks and dips, are left out.", "A reflectance is a flat surface's at normal incidence, and the colour is that of its mirror reflection in daylight. They and ε are means over polarisations. The film is free-standing and has that mean ε, and the sunlight is AM1.5G. The sphere is far smaller than the wavelength, and a value for a range is a mean over photon energy.", "These are the figures of the magnetic order that is given, and can change much with that order. The plasma energy and colour can be far off if the moments are false.", "The lowest plasmon is taken as the first energy at which ε₁ rises through zero with an ε₂ under 2, or under 5 if that zero is sharp.", "The remaining notes are on the crystal's structure and ground state.", "r²SCAN puts the magnetic metals Cr, Fe and Co too low in energy beside many of their compounds, so one that has been made can seem unstable, most of all where that element is among its competing phases.", "r²SCAN can give a metal moments that are too large, or that the real one lacks, and can choose the wrong order."], "caution": "The crystal's structure or ground state is in some doubt; see the notes after the results.", "values": {"unscreened_plasma_energy_of_free_electrons_eV": 6.72, "least_unscreened_plasma_energy_over_polarisations_eV": 6.64, "polarisation_of_plasmon_and_onset": "none, as they are those of the mean ε", "lowest_plasmon_eV": null, "interband_onset_eV": null, "reflectance_percent": {"450 nm": 62, "550 nm": 65, "633 nm": 64, "650 nm": 64}, "permittivity_at_633_nm": {"ε1": -7.8, "ε2": 26}, "interband_ε2": {"0.5 eV": 68, "0.75 eV": 39, "1 eV": 31, "1.25 eV": 30, "1.5 eV": 28, "2 eV": 26, "3 eV": 16, "5 eV": 5.0}, "plasmonic_quality_−ε1/ε2_at_633_nm": 0.3, "colour_CIELAB": {"L*": 84, "a*": 0, "b*": 2, "C*": 2}, "sunlight_absorbed_by_an_opaque_piece_percent": 30, "daylight_through_a_10_nm_film_percent": 18, "width_of_hyperbolic_range_eV": 0.0, "absorption_of_a_small_sphere_in_water_um2_per_um3": {"400 to 700 nm": 12, "700 to 1350 nm": 3.9}, "mean_interband_ε2_from_800_to_2500_nm": 36}, "structure": {"cell": {"a": 3.591, "b": 10.781, "c": 3.567}, "sites": [["Co", "2a", 0, 0, 0], ["Co", "4i", 0, 0.3291, 0], ["Co", "4j", 0, 0.1701, 0.5], ["Rh", "2c", 0.5, 0, 0.5]], "relaxed_in": "r²SCAN", "starting_structure": "a calculated one from the Alexandria database"}, "ground_state": {"method": "r²SCAN", "program": "dft", "energy_above_hull_meV_per_atom": 17, "magnetic_order": "ferromagnetic"}, "notes_on_the_results": {"notes": ["The free electrons' plasma energy is 6.72 eV (6.8 along a, 6.6 along b and 6.7 along c). The mean ε₁ first rises through zero at 9.76 eV, but with an ε₂ of 2.5 that is too damped to count as a plasmon. With such a loss a zero counts only if its width is under a fifth of its energy, and this one's width is more than that energy. The mean ε has no plasmon up to 24 eV.", "The mean ε₂ of the transitions between bands is already over 1 at 0.3 eV, the lowest energy that is looked at, so no onset is given.", "The absorption of a small sphere of it in water has no strong, clear peak between 0.5 and 5 eV, but rises to 104 μm² per μm³ by 5 eV. The sphere's plasmon needs ε₁ near −3.5 and a small ε₂.", "The remaining notes are on the crystal's structure and ground state.", "Another structure of this formula, one from Alexandria in space group Cm, lies 7 meV per atom below the crystal.", "The ground state leaves out spin–orbit coupling, which is strong on Rh, and can change or remove the moments, and with them the order and any gap."]}, "run_times": {"this_property": ["r²SCAN single point with independent-particle optics (6 atoms, 1,344 k-points, 672-point k-mesh for the optics, 112 bands, k·p interpolation between the k-points, spin-polarised): 4.9 min on 4 vCPUs (Intel Xeon)."]}}